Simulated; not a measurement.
{"formula": "Ba2Sr(BO3)2", "space_group": "C2/m", "property": "Bader charges", "method": {"name": "r²SCAN, with Bader's analysis of the density", "program": "our DFT code", "known_error": "In our tests on over 100 crystals, our DFT code's and VASP's mean charges of an element differed by 0.01 e in the median, and by about 0.3 e at most, in perchlorates, where our DFT code's match a calculation with all the electrons."}, "notes": ["A Bader charge is not an oxidation state: in a salt it's usually smaller, and in an alloy it also counts how the atoms share the space.", "Our own script averages the atoms' charges, and gives any maximum of the density on a bond between two like atoms of a non-metal or metalloid to those atoms.", "The remaining notes are on the crystal's structure and ground state.", "The gap in r²SCAN is typically 20 to 30% too narrow, by our tests."], "structure": {"cell": {"a": 9.827, "b": 5.492, "c": 6.896, "beta": 119.61}, "sites": [["Ba", "4i", 0.2063, 0, 0.683], ["Sr", "2a", 0, 0, 0], ["B", "4i", 0.4485, 0, 0.2555], ["O", "4i", 0.2882, 0, 0.1666], ["O", "8j", 0.0303, 0.2825, 0.2946]], "relaxed_in": "r²SCAN", "starting_structure": "a calculated one, made by putting other elements into a structure from the Materials Project or the Crystallography Open Database and relaxing it with the learned potential PET-OMat"}, "values": {"mean_charges_e": {"Ba": 1.61, "Sr": 1.62, "B": 2.39, "O": -1.6}, "mean_basin_volumes_Å3": {"Ba": 23.7, "Sr": 16.1, "B": 1.6, "O": 15.8}}, "ground_state": {"method": "r²SCAN", "program": "our DFT code", "energy_above_hull_meV_per_atom": 0, "magnetic_order": "none"}, "run_times": {"this_property": ["Our DFT code, r²SCAN single point with Bader charges (11 atoms, 240 k-points): 19 s on 4 vCPUs (AMD EPYC)."]}}